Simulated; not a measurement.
{"formula": "TlSrVS4", "space_group": "P2_1/m", "property": "spin–orbit splittings at the band edges", "method": {"name": "r²SCAN with spin–orbit coupling", "program": "dft", "known_error": "In our tests on 11 semiconductors with no atom heavier than tellurium, r²SCAN's split-off energies were typically 5% under the measured ones (in Carrier and Wei, arXiv:cond-mat/0403409), while its gaps are usually too narrow, and its spin splittings have had only one test against measurement (Sakano et al., arXiv:1205.3005)."}, "notes": ["The bands, and so the gap, were made self-consistent with spin–orbit coupling, with no atom moved.", "The crystal has an inversion, which with time reversal keeps every level twofold, so no band's spins are split.", "Coordinates of k are in the reciprocal axes of the conventional cell.", "The remaining notes are on the crystal's structure and ground state.", "The gap in r²SCAN+rVV10 is typically 20 to 30% too narrow, by our tests."], "values": {"r²SCAN_gap_without_the_coupling_eV": 1.67, "r²SCAN_gap_with_the_coupling_eV": 1.67, "valence_top_at": "near k = (0.25, 0, −0.04)", "conduction_bottom_at": "Γ", "valence_spin_splitting_meV": 0, "valence_spin_splitting_coefficient_α_eV_Å": 0, "conduction_spin_splitting_meV": 0, "conduction_spin_splitting_coefficient_α_eV_Å": 0}, "structure": {"cell": {"a": 6.704, "b": 6.593, "c": 8.633, "beta": 107.83}, "sites": [["Tl", "2e", 0.215, 0.25, 0.4307], ["Sr", "2e", 0.2661, 0.25, 0.9532], ["V", "2e", 0.6996, 0.25, 0.804], ["S", "2e", 0.8748, 0.25, 0.058], ["S", "2e", 0.899, 0.25, 0.6525], ["S", "4f", 0.5069, 0.0055, 0.2492]], "relaxed_in": "r²SCAN+rVV10", "starting_structure": "a calculated one from the Alexandria database"}, "ground_state": {"method": "r²SCAN+rVV10", "program": "dft", "energy_above_hull_meV_per_atom": 0, "magnetic_order": "none"}, "notes_on_the_results": {"notes": ["Without the coupling, neither edge is a threefold level that lies clear of the other bands, so no split-off energy is given."]}, "run_times": {"this_property": ["r²SCAN single point, 2 runs (14 atoms): 10 s (24 k-points) and 18 s (96 k-points) on 4 vCPUs (Intel Xeon).", "r²SCAN single point with band energies (14 atoms, 24 k-points, bands at 76 k-points): 6 s on 16 vCPUs (AMD EPYC).", "r²SCAN single point with band energies (14 atoms, 24 k-points, bands at 16 k-points): 23 s on 4 vCPUs (Intel Xeon).", "r²SCAN+SOC single point with band energies (14 atoms, 24 k-points, with a search for the band edges over many further k-points): 8 s on 16 vCPUs (AMD EPYC).", "Together these used 7.1 vCPU-minutes."]}}